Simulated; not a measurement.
{"formula": "Sc3Rh2Ga3Ge", "space_group": "P-62m", "property": "Bader charges", "method": {"name": "r²SCAN, with Bader's analysis of the density", "program": "our DFT code", "known_error": "In our tests on over 100 crystals, our DFT code's and VASP's mean charges of an element differed by 0.01 e in the median, and by about 0.3 e at most, in perchlorates, where our DFT code's match a calculation with all the electrons."}, "notes": ["A Bader charge is not an oxidation state: in a salt it's usually smaller, and in an alloy it also counts how the atoms share the space.", "Our own script averages the atoms' charges, and gives any maximum of the density on a bond between two like atoms of a non-metal or metalloid to those atoms.", "Electrons between the atoms, as in an electride, count as an atom's unless the density has a maximum there."], "structure": {"cell": {"a": 7.097, "c": 3.551}, "sites": [["Sc", "3f", 0.394, 0, 0], ["Rh", "2d", "1/3", "2/3", 0.5], ["Ga", "3g", 0.7228, 0, 0.5], ["Ge", "1a", 0, 0, 0]], "relaxed_in": "r²SCAN", "starting_structure": "a calculated one from the Open Quantum Materials Database"}, "values": {"mean_charges_e": {"Sc": 1.58, "Rh": -1.6, "Ga": -0.16, "Ge": -1.06}, "mean_basin_volumes_Å3": {"Sc": 11.0, "Rh": 24.1, "Ga": 17.6, "Ge": 21.0}}, "ground_state": {"method": "r²SCAN", "program": "our DFT code", "energy_above_hull_meV_per_atom": 131, "magnetic_order": "none"}, "run_times": {"this_property": ["Our DFT code, r²SCAN single point with Bader charges (9 atoms, 686 k-points): 53 s on 4 vCPUs (Intel Xeon)."]}}